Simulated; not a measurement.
{"material": "Pnma Pt₂Ge₃(100) on P6₃/mmc Zr(10-10)", "family": "joints between two conductors", "design": {"substrate": "Zr", "film": "Pt2Ge3", "fit": 1}, "method": "One abrupt interface between two stoichiometric slabs in vacuum, at 0 K, with the film strained to the substrate. Indices are on the axes of each space group's standard setting. Each crystal was relaxed beforehand in r²SCAN+rVV10 in VASP. The learned potential PET-MAD ranked its faces and endings, and with D3 chose the arrangement, and but for magnetic metals and some other magnets set the film's thinning and inner displacements and each slab's far face, which DFT holds as they are. r²SCAN+rVV10 in our DFT code (PAW, 480 eV, dipole correction) relaxed up to 6 Å on each side of the interface, and the same atoms of each slab alone, for up to three pairs of endings. The values are those of the pair with the highest work of separation less the cost of its two cuts, which is the potential's less what the bare slabs gain in DFT. That pair's bare film is then compared, by its shape, with a table, made once beforehand, of the substrates that this library's calculations relaxed for the same cut of its face. Here the most like of them lies clearly above the lowest in a cell that tiles this one, of those with no more paired anions. So the film is also started from that lowest slab, strained to fit, and relaxed and run in the same way as the search's. It ends 0.24 J/m² lower, so the work of separation, the film's bare levels and the contact potential are that film's.", "check_against_measurements": {"summary": "The works were compared with published values for 30 pairs. The 6 pairs of solid elements, whose values rest on estimated surface energies, were 0.27 J/m² off (root mean square), but the 24 of a metal on a carbide, nitride or boride, mostly measured as liquid drops and then raised by 28% (the median by which the solid metals' calculated surface energies exceed their liquids' measured surface tensions), were 1.3 J/m² too high on average, and their differences hardly beat predicting none (1.15 against 1.26 J/m²). The work functions of 41 faces, nearly all of elements, were 0.31 eV off, and 0.11 eV too low on average. Works between other compounds, and the distance, are unchecked. About a fifth of the library was added after this comparison: most of its magnets, ordered alloys and semimetals, every crystal of over 24 atoms, and those with Pr, Nd or a noble gas.", "properties": {"work of separation": {"bar": "missed, with an error in a change of 1.18 J/m², against a bar of 0.45 and 1.44 for predicting no change", "least_change_taken_as_resolved": "1.45 J/m²"}, "contact potential": {"bar": "missed, with an error in a change of 0.41 eV, against a bar of 0.30 and 0.82 for predicting no change", "least_change_taken_as_resolved": "0.45 eV"}}}, "warnings": ["Nothing tests how far the two crystals would react in time, or whether this interface could be grown. Other faces, endings or oxygen contents can give very different values."], "caution": "Some of these results are doubtful; see the notes after them.", "substrate": {"formula": "Zr", "space_group": "P6_3/mmc", "lattice_lengths_A": [3.236, 3.236, 5.14], "face": "(10-10)", "cells_in_the_ending": 1, "outer_planes_before_relaxing": "Zr, Zr at 0.9 Å, Zr at 2.8 Å", "bare_work_function_eV": 3.86}, "film": {"formula": "Pt2Ge3", "space_group": "Pnma", "lattice_lengths_A": [16.372, 3.434, 6.205], "face": "(100)", "cells_in_the_ending": 1, "outer_planes_before_relaxing": "Pt, Ge at 1.0 Å, Ge at 1.6 Å, Pt at 2.6 Å", "on_the_relaxed_bare_face": "each element's outermost atom lies at a depth of 0.0 Å for Ge and 0.7 Å for Pt", "note": "The lattice lengths are the unstrained crystal's, and the bare levels the strained film's.", "bare_work_function_eV": 4.57}, "fit": "3 cells of Pt₂Ge₃(100) on 4 of Zr(10-10), with [001] along [1-210], in 66.5 Å² and 100 atoms; the film is strained by +4.3% and −0.2% in the plane and −1.6% along its normal", "values": {"work_of_separation_J_per_m2": 3.92, "shortest_distance_across_A": 2.58, "contact_potential_eV": 0.72}, "standard_errors": {}, "definitions": {"work_of_separation_J_per_m2": "The energy to part the interface into two relaxed slabs, with the film still strained.", "shortest_distance_across_A": "The shortest distance between an atom of the substrate and one of the film.", "contact_potential_eV": "The film's work function less the substrate's, on the bare faces that join."}, "search": ["the learned potential PET-MAD, with D3's dispersion, relaxed 32 placings of 2 pairs of endings, and has a work of separation of 4.23 J/m² for this one, against its own bare slabs", "Zr ends, before relaxing and in one cell of its face, in Zr, Zr at 0.9 Å, Zr at 2.8 Å", "Pt₂Ge₃ ends, before relaxing and in one cell of its face, in Pt, Ge at 1.0 Å, Ge at 1.6 Å, Pt at 2.6 Å"], "other_endings": ["with Pt₂Ge₃ ending in Ge, Ge at 0.7 Å, Pt₂ at 1.8 Å, Ge at 3.0 Å, the search's own cells rank 0.72 J/m² behind in the same DFT, and that pair was taken no further"], "bonding": "shortest distance across 2.58 Å (Pt–Zr, the film's atom first); contacts within 1.17 times their covalent radii and 0.7 Å of both atoms' shortest: Pt–Zr 19.5 per nm² at 2.58–2.83 Å, Ge–Zr 22.5 per nm² at 2.70–3.03 Å", "structure": {"cell_A": [[6.473, 0.0, 0.0], [0.0, 10.28, 0.0], [0.0, 0.0, 43.2]], "symbols": "Zr Zr Zr Zr Zr Zr Zr Zr Zr Zr Zr Zr Zr Zr Zr Zr Zr Zr Zr Zr Zr Zr Zr Zr Zr Zr Zr Zr Zr Zr Zr Zr Zr Zr Zr Zr Zr Zr Zr Zr Ge Ge Pt Pt Ge Ge Pt Ge Ge Pt Ge Ge Pt Pt Ge Ge Pt Ge Ge Pt Ge Ge Pt Pt Ge Ge Pt Ge Ge Pt Ge Ge Pt Pt Ge Ge Pt Ge Ge Pt Ge Ge Pt Pt Ge Ge Pt Ge Ge Pt Ge Ge Pt Pt Ge Ge Pt Ge Ge Pt", "substrate_atoms": 40, "positions_from_the_learned_potential_A": [[3.22, 3.86, 7.54], [1.6, 1.29, 8.42], [1.61, 3.86, 10.22], [6.47, 1.29, 11.13], [3.24, 3.86, 12.99], [1.62, 1.28, 13.92], [1.64, 3.85, 15.62], [6.44, 1.47, 17.11], [4.51, 3.86, 18.84], [1.97, 1.09, 19.84], [3.22, 9.0, 7.54], [1.6, 6.43, 8.42], [1.61, 9.0, 10.22], [6.47, 6.43, 11.13], [3.24, 9.0, 12.99], [1.62, 6.43, 13.92], [1.62, 8.99, 15.66], [6.44, 6.25, 17.1], [3.2, 9.01, 18.36], [1.97, 6.62, 19.83], [6.46, 3.86, 7.54], [4.84, 1.29, 8.42], [4.85, 3.86, 10.22], [3.23, 1.29, 11.13], [6.47, 3.86, 12.99], [4.85, 1.28, 13.92], [4.89, 3.85, 15.81], [3.25, 1.36, 16.92], [1.42, 3.86, 18.46], [5.02, 0.34, 20.19], [6.46, 9.0, 7.54], [4.84, 6.43, 8.42], [4.85, 9.0, 10.22], [3.23, 6.43, 11.13], [6.47, 9.0, 12.99], [4.85, 6.43, 13.92], [4.85, 8.99, 15.61], [3.25, 6.35, 16.92], [6.41, 9.01, 18.06], [5.02, 7.36, 20.13], [2.19, 2.12, 35.66], [5.37, 0.4, 35.03], [2.97, 0.41, 33.98], [0.39, 2.12, 33.84], [4.56, 2.12, 32.79], [1.2, 0.41, 32.11], [3.62, 0.41, 31.13], [5.98, 0.4, 30.21], [2.75, 2.12, 29.55], [0.38, 2.13, 28.61], [4.43, 2.15, 27.66], [1.32, 0.42, 26.99], [3.66, 0.42, 25.97], [6.24, 2.1, 25.75], [2.1, 2.12, 24.78], [5.41, 0.43, 24.02], [3.06, 0.65, 22.96], [0.62, 0.68, 22.25], [3.85, 2.57, 21.28], [6.4, 2.53, 20.46], [2.19, 5.55, 35.66], [5.37, 3.83, 35.03], [2.97, 3.84, 33.98], [0.39, 5.55, 33.84], [4.56, 5.55, 32.79], [1.2, 3.84, 32.11], [3.62, 3.83, 31.13], [5.98, 3.83, 30.21], [2.75, 5.54, 29.55], [0.38, 5.55, 28.61], [4.43, 5.58, 27.66], [1.32, 3.85, 26.99], [3.66, 3.85, 25.97], [6.24, 5.6, 25.75], [2.1, 5.58, 24.78], [5.47, 3.85, 24.14], [3.06, 3.85, 23.26], [0.74, 3.85, 22.37], [3.86, 5.16, 21.3], [6.41, 5.19, 20.48], [2.19, 8.97, 35.66], [5.37, 7.26, 35.03], [2.97, 7.26, 33.98], [0.39, 8.97, 33.84], [4.56, 8.97, 32.79], [1.2, 7.26, 32.11], [3.62, 7.26, 31.13], [5.98, 7.26, 30.21], [2.75, 8.97, 29.55], [0.38, 8.98, 28.61], [4.43, 9.0, 27.66], [1.32, 7.27, 26.99], [3.66, 7.28, 25.97], [6.28, 8.99, 25.62], [2.18, 8.99, 24.51], [5.41, 7.26, 24.03], [3.05, 7.05, 22.97], [0.61, 7.03, 22.24], [3.15, 8.98, 21.32], [0.75, 8.99, 20.61]], "relaxed_positions_A": [[3.22, 3.86, 7.54], [1.6, 1.29, 8.42], [1.61, 3.86, 10.22], [6.47, 1.29, 11.13], [3.24, 3.86, 12.99], [1.62, 1.28, 13.92], [1.62, 3.85, 15.66], [6.45, 1.45, 17.2], [4.56, 3.86, 18.8], [1.96, 1.02, 19.83], [3.22, 9.0, 7.54], [1.6, 6.43, 8.42], [1.61, 9.0, 10.22], [6.47, 6.43, 11.13], [3.24, 9.0, 12.99], [1.62, 6.43, 13.92], [1.57, 9.0, 15.68], [6.45, 6.26, 17.2], [3.27, 9.0, 18.31], [1.96, 6.68, 19.83], [6.46, 3.86, 7.54], [4.84, 1.29, 8.42], [4.85, 3.86, 10.22], [3.23, 1.29, 11.13], [6.47, 3.86, 12.99], [4.85, 1.28, 13.92], [4.88, 3.85, 15.79], [3.25, 1.36, 16.88], [1.52, 3.85, 18.55], [5.06, 0.33, 20.21], [6.46, 9.0, 7.54], [4.84, 6.43, 8.42], [4.85, 9.0, 10.22], [3.23, 6.43, 11.13], [6.47, 9.0, 12.99], [4.85, 6.43, 13.92], [4.85, 9.0, 15.63], [3.25, 6.35, 16.88], [6.45, 9.0, 18.1], [5.06, 7.38, 20.19], [2.17, 2.12, 35.65], [5.36, 0.41, 35.02], [2.96, 0.41, 33.97], [0.38, 2.12, 33.83], [4.54, 2.12, 32.78], [1.19, 0.41, 32.1], [3.61, 0.41, 31.12], [5.97, 0.41, 30.21], [2.73, 2.12, 29.54], [0.36, 2.13, 28.6], [4.41, 2.15, 27.66], [1.31, 0.42, 26.98], [3.64, 0.43, 25.96], [6.21, 2.09, 25.75], [2.07, 2.12, 24.76], [5.36, 0.45, 24.01], [3.03, 0.65, 22.95], [0.6, 0.72, 22.28], [3.84, 2.59, 21.25], [6.43, 2.53, 20.46], [2.17, 5.55, 35.65], [5.36, 3.83, 35.02], [2.96, 3.84, 33.97], [0.38, 5.55, 33.83], [4.54, 5.55, 32.78], [1.19, 3.84, 32.1], [3.61, 3.84, 31.12], [5.97, 3.83, 30.21], [2.73, 5.55, 29.54], [0.36, 5.56, 28.6], [4.41, 5.58, 27.66], [1.31, 3.85, 26.98], [3.64, 3.85, 25.96], [6.21, 5.61, 25.75], [2.07, 5.58, 24.77], [5.43, 3.85, 24.13], [3.04, 3.86, 23.25], [0.72, 3.85, 22.39], [3.85, 5.12, 21.26], [6.43, 5.18, 20.46], [2.17, 8.97, 35.65], [5.36, 7.26, 35.02], [2.96, 7.26, 33.97], [0.38, 8.98, 33.83], [4.54, 8.98, 32.78], [1.19, 7.26, 32.1], [3.61, 7.26, 31.12], [5.97, 7.26, 30.21], [2.73, 8.97, 29.54], [0.36, 8.98, 28.6], [4.41, 9.0, 27.66], [1.31, 7.28, 26.98], [3.64, 7.28, 25.96], [6.23, 8.99, 25.63], [2.14, 8.99, 24.53], [5.36, 7.25, 24.02], [3.02, 7.05, 22.95], [0.6, 6.98, 22.28], [3.21, 8.99, 21.33], [0.77, 8.99, 20.74]], "largest_force_eV_per_A": 0.043}, "notes_on_the_results": {"warnings": ["The joined cell has rearranged, moving an atom of Zr in Zr by 1.5 Å, and another search could end elsewhere.", "Alone, the slab of Pt₂Ge₃ has rearranged, moving an atom of Ge by 2.3 Å. Its bare levels are that slab's, and the work is measured against it.", "The joined cell is the search's own, and wasn't started again from the lower bare film, so it may not be the lowest. A lower one would have a higher work, and could have another line-up and dipole.", "The comparison with measurements had each search's own bare slabs and joined cell, so it doesn't test a work that is found this way."]}, "run_times": ["structure search with the learned potential PET-MAD and D3 (100 atoms): 170 s on 16 vCPUs (AMD EPYC).", "r²SCAN+rVV10 relaxation of a slab in our DFT code, 5 runs (40 to 100 atoms): 99 to 293 s each on 16 vCPUs (AMD EPYC, Intel Xeon).", "r²SCAN+rVV10 single point of a slab in our DFT code, 5 runs (40 to 100 atoms): 37 to 330 s each on 16 vCPUs (AMD EPYC).", "r²SCAN+rVV10 relaxation of the film that starts from the table's slab in our DFT code (60 atoms): 174 s on 16 vCPUs (Intel Xeon).", "r²SCAN+rVV10 single point of the film that starts from the table's slab in our DFT code (60 atoms): 116 s on 16 vCPUs (Intel Xeon)."]}